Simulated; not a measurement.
{"material": "RhIn on AlGaN₂(0001)", "family": "contacts to nitride semiconductors", "design": {"semiconductor": "AlGaN2", "face": "(0001)", "contact": "RhIn"}, "name": "RhIn on AlGaN₂(0001)", "semiconductor": "AlGaN2", "semiconductor_face": "(0001)", "contact": "RhIn", "contact_structure": "relaxed from COD 1539275", "contact_space_group": "Pm-3m", "spin": "none, so any magnetic order is left out", "terminating_element": null, "segregated_element": null, "method": "Periodic cells of alternating semiconductor and contact, each with two interfaces and its own orientation of the contact, which takes the strain. The learned potential PET-MAD chose each cell's endings and arrangement. Our DFT code then relaxed all but the semiconductor's middle in r²SCAN (PAW, 480 eV). A barrier joins r²SCAN's Fermi level to the bulk's HSE06 band edges through the electrostatic potential in that middle, with spin–orbit coupling in the valence edge. It is the named face's, and the interface energy is the mean of that face's and the opposite one's. The interface energy is against the bulk semiconductor and the strained contact, whose strain energy is the learned potential's, at the chemical potentials given, which are in the middle of any range that is left free, and against the pure element for any added atoms. That with no reservoir has each cell at the potentials that favour it least, of those that the two crystals allow with the difference between the two mixed elements held as given. A relaxation has settled once its forces are under 0.12 eV/Å and the next step promises under 0.03 eV, or once they are under 0.35 eV/Å and two steps have gained under 0.03 eV.", "check_against_measurements": {"summary": "This method failed its comparison with measurements on such contacts. Against published electron barriers of 13 contacts on GaN and AlN, it was 1.16 eV off (root mean square), though studies of n-type and p-type layers differ by more than that among themselves. Within one study, the difference between two contacts was 1.00 eV off, which is worse than the 0.42 eV of predicting none. AlGaN₂, BN, most compounds and interface energies are unchecked. That comparison came before the search was made to favour stoichiometric faces, and a rerun of most of its cases was still worse than predicting none. The calculated gaps of GaN and AlN are 3.15 and 5.61 eV, against a measured 3.43 (Liu et al., MRS Proceedings) and 6.02 (Physical Review B 82, 075208, 2010). So these values are this method's, and aren't known to be a real contact's.", "properties": {}}, "notes": ["across this face the ordered alloy is a stack of pure planes, and each face is tried with only three of its four endings, so which parent compound's layer the contact meets, and a surplus of up to a plane, needn't be a preference", "on this polar face the barrier is rough, as the potential's slope in the semiconductor's middle is followed in a straight line to the face", "every interface is clean and at 0 K; the search lets the outer 3 to 4 Å of each crystal mix, which for a reactive metal can take up most or all of the contact, as that may be only 11 Å thick", "the search is short and can miss the lowest arrangement, and the barriers have no image lowering or band bending", "the k-mesh is shifted to leave out the zone's centre, so states at a band's very edge aren't sampled; a negative barrier means that the Fermi level lies in the band, and its size is rough", "VASP supplied the band edges' small steps from the k-mesh to the true extrema, and the spin–orbit shift", "the two mixed elements' chemical potentials differ as the energies of formation of AlN and GaN do, or as nearly as the contact allows", "in choosing the cells, any more or less N than a stoichiometric face has was priced at whichever end of the semiconductor's range of chemical potentials favours it least", "AlGaN₂ is an ordered crystal, which stands for the alloy with equal parts", "the search could add or remove outer atoms, so the element that meets the contact needn't be the one that usually ends this face"], "electron_barrier_eV": 1.51, "hole_barrier_eV": 2.67, "hse06_band_gap_eV": 4.18, "interface_energy_J_per_m2": 1.88, "interface_energy_with_no_reservoir_J_per_m2": 2.1, "values_are": "means over the cells", "cells_without_a_result": 0, "barrier_standard_error_eV": 0.19, "barrier_standard_error_is": "from the 0.27 eV by which such a contact's cells usually scatter", "chemical_potentials_against_the_elements_eV": {"Al": -2.6, "Ga": -0.65, "N": -0.65, "Rh": -0.52, "In": -0.52}, "cells": [{"contact_face": "(111)", "contact_strains_percent": [6.0, 6.0], "area_angstrom2": 60.0, "formula": "Al28Ga36In25N63Rh22", "electron_barrier_eV": 1.47, "hole_barrier_eV": 2.71, "interface_energy_J_per_m2": 1.87, "rough_electron_barrier_at_the_opposite_face_eV": 2.71, "k_mesh": [4, 4, 1], "largest_force_eV_per_angstrom": 0.097, "relaxation_settled": true, "thickest_mixed_layer_angstrom": 0.0, "contact_atoms": 47, "contact_atoms_over_3.6_angstrom_from_the_semiconductors": 31, "structure_from_the_learned_potential": {"lattice_angstrom": [[-1.573, 8.172, 0.0], [-6.291, -5.448, 0.0], [-0.495, -3.981, 38.193]], "species": ["Rh", "Rh", "Rh", "In", "In", "In", "Rh", "In", "Rh", "In", "In", "In", "Rh", "Ga", "N", "N", "N", "N", "N", "N", "N", "Ga", "Ga", "Ga", "Ga", "Ga", "Ga", "Ga", "N", "N", "N", "N", "N", "N", "N", "Al", "Al", "Al", "Al", "Al", "Al", "Al", "N", "N", "N", "N", "N", "N", "N", "Ga", "Ga", "Ga", "Ga", "Ga", "Ga", "Ga", "N", "N", "N", "N", "N", "N", "N", "Al", "Al", "Al", "Al", "Al", "Al", "Al", "N", "N", "N", "N", "N", "N", "N", "Ga", "Ga", "Ga", "Ga", "Ga", "Ga", "Ga", "N", "N", "N", "N", "N", "N", "N", "Al", "Al", "Al", "Al", "Al", "Al", "Al", "N", "N", "N", "N", "N", "N", "N", "Ga", "Ga", "Ga", "Ga", "Ga", "Ga", "Ga", "N", "N", "N", "N", "N", "N", "N", "Al", "Al", "Al", "Al", "Al", "Al", "Al", "N", "N", "N", "N", "N", "N", "N", "Ga", "Ga", "Ga", "Ga", "Ga", "Ga", "Ga", "Rh", "In", "In", "In", "Rh", "Rh", "Rh", "In", "In", "In", "Rh", "Rh", "Rh", "In", "In", "In", "Rh", "Rh", "Rh", "In", "In", "In", "Rh", "Rh", "Rh", "In", "In", "In", "Rh", "Rh", "Rh", "In", "In", "In"], "cartesian_positions_angstrom": [[-1.205, 3.1, -15.645], [-6.024, 1.956, -15.626], [-2.912, -1.679, -15.271], [-4.816, -3.712, -14.766], [-3.49, 1.663, -14.694], [-1.806, 5.957, -14.678], [-1.052, 0.518, -14.142], [-1.186, 2.823, -12.769], [-5.086, 2.656, -12.739], [-3.625, 4.891, -12.665], [-5.942, 0.054, -12.59], [-3.014, -0.341, -12.622], [-4.65, -2.448, -12.553], [-7.448, 2.88, -12.312], [-4.746, 2.721, -10.603], [-1.564, 2.735, -10.579], [-3.165, 5.423, -10.535], [-3.122, -0.017, -10.478], [-4.743, -2.711, -10.484], [-6.29, 0.009, -10.418], [-7.843, 2.723, -10.447], [-3.153, 1.835, -9.956], [-1.585, 4.54, -9.877], [-4.748, 4.518, -9.864], [-1.558, -0.944, -9.856], [-4.71, -0.91, -9.816], [-6.309, -3.606, -9.836], [-6.255, 1.815, -9.809], [-3.147, 1.823, -7.947], [-1.579, 4.535, -7.905], [-1.564, -0.916, -7.898], [-4.724, 4.532, -7.898], [-6.298, -3.629, -7.887], [-4.712, -0.911, -7.866], [-6.284, 1.821, -7.864], [-3.138, 0.01, -7.336], [-3.148, 5.441, -7.324], [-1.585, 2.725, -7.329], [-6.295, -0.005, -7.319], [0.001, 0.0, -7.313], [-4.718, -2.727, -7.309], [-4.707, 2.721, -7.316], [-4.719, -2.726, -5.42], [-6.295, -0.002, -5.426], [-3.142, 0.005, -5.437], [-4.713, 2.723, -5.424], [-0.002, 0.001, -5.424], [-1.578, 2.724, -5.434], [-3.148, 5.447, -5.43], [-6.295, -3.63, -4.761], [-1.575, 4.54, -4.762], [-4.716, -0.905, -4.765], [-6.291, 1.816, -4.763], [-1.574, -0.908, -4.763], [-3.144, 1.815, -4.758], [-4.718, 4.539, -4.759], [-6.291, -3.632, -2.798], [-1.573, 4.54, -2.798], [-4.718, -0.908, -2.798], [-6.291, 1.816, -2.798], [-1.573, -0.908, -2.798], [-3.145, 1.816, -2.798], [-4.718, 4.54, -2.798], [-4.718, -2.724, -2.226], [-6.291, 0.0, -2.226], [-3.145, 0.0, -2.226], [-4.718, 2.724, -2.226], [0.0, 0.0, -2.226], [-1.573, 2.724, -2.226], [-3.145, 5.448, -2.226], [-4.718, -2.724, -0.334], [-6.291, 0.0, -0.334], [-3.145, 0.0, -0.334], [-4.718, 2.724, -0.334], [0.0, 0.0, -0.334], [-1.573, 2.724, -0.334], [-3.145, 5.448, -0.334], [-6.291, -3.632, 0.334], [-1.573, 4.54, 0.334], [-4.718, -0.908, 0.334], [-6.291, 1.816, 0.334], [-1.573, -0.908, 0.334], [-3.145, 1.816, 0.334], [-4.718, 4.54, 0.334], [-6.291, -3.632, 2.3], [-1.573, 4.54, 2.3], [-4.718, -0.908, 2.3], [-6.291, 1.816, 2.3], [-1.573, -0.908, 2.3], [-3.145, 1.816, 2.3], [-4.718, 4.54, 2.3], [-4.718, -2.724, 2.872], [-6.291, 0.0, 2.872], [-3.145, 0.0, 2.872], [-4.718, 2.724, 2.872], [0.0, 0.0, 2.872], [-1.573, 2.724, 2.872], [-3.145, 5.448, 2.872], [-4.722, -2.718, 4.766], [-6.294, -0.004, 4.766], [-3.149, -0.0, 4.779], [-4.719, 2.725, 4.784], [-0.0, 0.004, 4.779], [-1.568, 2.725, 4.766], [-3.144, 5.447, 4.779], [-6.288, -3.622, 5.429], [-1.567, 4.533, 5.428], [-4.728, -0.908, 5.429], [-6.296, 1.802, 5.416], [-1.573, -0.907, 5.417], [-3.131, 1.82, 5.417], [-4.73, 4.552, 5.416], [-4.735, -0.906, 7.4], [-6.28, -3.617, 7.4], [-1.566, 4.524, 7.399], [-6.299, 1.791, 7.4], [-3.119, 1.822, 7.4], [-4.736, 4.561, 7.399], [-1.572, -0.907, 7.417], [-4.718, 2.725, 7.854], [-3.129, 5.425, 7.917], [-3.174, -0.002, 7.919], [-6.278, -5.42, 7.919], [-6.302, -0.033, 8.011], [-4.74, -2.697, 8.014], [-1.539, 2.731, 8.013], [-4.718, 2.726, 9.727], [-6.29, -5.416, 9.832], [-3.174, -0.01, 9.833], [-3.123, 5.431, 9.829], [-6.312, -0.049, 9.934], [-1.519, 2.733, 9.936], [-4.754, -2.68, 9.937], [-1.574, -0.908, 10.2], [-4.72, 4.54, 10.372], [-3.148, 1.82, 10.372], [-6.289, 1.819, 10.365], [-1.63, 4.531, 10.778], [-4.703, -0.851, 10.784], [-6.255, -3.674, 10.787], [-4.727, 2.726, 12.197], [-3.677, -2.827, 12.919], [-6.738, 0.972, 12.908], [-2.203, 1.877, 12.92], [-5.946, -4.413, 13.383], [-4.224, -0.202, 13.376], [-2.452, 4.644, 13.355], [-6.303, -1.812, 14.395], [-1.587, -0.896, 14.412], [-4.751, 2.72, 14.743], [-2.053, 1.764, 15.533], [-3.665, -2.653, 15.539], [-6.894, 0.894, 15.524], [-4.222, -0.006, 16.255], [-5.785, -4.52, 16.288], [-2.624, 4.532, 16.202], [-1.589, -0.904, 17.194], [-4.733, 2.734, 17.344], [-6.299, -1.812, 17.186], [-6.837, 0.913, 18.15], [-2.123, 1.814, 18.169], [-3.697, -2.72, 18.18], [-4.222, 0.015, 18.988], [-5.78, -4.54, 19.036], [-2.639, 4.528, 18.904], [-1.616, -0.9, 19.89], [-4.781, 2.738, 20.071], [-6.315, -1.824, 19.907], [-6.827, 0.961, 20.797], [-2.134, 1.769, 20.836], [-3.777, -2.749, 20.853], [-4.241, 0.063, 21.694], [-5.836, -4.626, 21.85], [-2.69, 4.557, 21.508]]}, "structure_relaxed_in_r2scan": {"lattice_angstrom": [[-1.573, 8.172, 0.0], [-6.291, -5.448, 0.0], [-0.634, -3.937, 38.159]], "species": ["Rh", "Rh", "Rh", "In", "In", "In", "Rh", "In", "Rh", "In", "In", "In", "Rh", "Ga", "N", "N", "N", "N", "N", "N", "N", "Ga", "Ga", "Ga", "Ga", "Ga", "Ga", "Ga", "N", "N", "N", "N", "N", "N", "N", "Al", "Al", "Al", "Al", "Al", "Al", "Al", "N", "N", "N", "N", "N", "N", "N", "Ga", "Ga", "Ga", "Ga", "Ga", "Ga", "Ga", "N", "N", "N", "N", "N", "N", "N", "Al", "Al", "Al", "Al", "Al", "Al", "Al", "N", "N", "N", "N", "N", "N", "N", "Ga", "Ga", "Ga", "Ga", "Ga", "Ga", "Ga", "N", "N", "N", "N", "N", "N", "N", "Al", "Al", "Al", "Al", "Al", "Al", "Al", "N", "N", "N", "N", "N", "N", "N", "Ga", "Ga", "Ga", "Ga", "Ga", "Ga", "Ga", "N", "N", "N", "N", "N", "N", "N", "Al", "Al", "Al", "Al", "Al", "Al", "Al", "N", "N", "N", "N", "N", "N", "N", "Ga", "Ga", "Ga", "Ga", "Ga", "Ga", "Ga", "Rh", "In", "In", "In", "Rh", "Rh", "Rh", "In", "In", "In", "Rh", "Rh", "Rh", "In", "In", "In", "Rh", "Rh", "Rh", "In", "In", "In", "Rh", "Rh", "Rh", "In", "In", "In", "Rh", "Rh", "Rh", "In", "In", "In"], "cartesian_positions_angstrom": [[-1.112, 3.08, -15.627], [-5.955, 1.858, -15.7], [-2.842, -1.755, -15.263], [-4.663, -3.871, -14.726], [-3.436, 1.635, -14.694], [-1.743, 5.938, -14.648], [-1.026, 0.493, -14.113], [-1.226, 2.816, -12.742], [-5.028, 2.598, -12.752], [-3.685, 4.91, -12.66], [-5.953, 0.062, -12.568], [-3.038, -0.357, -12.607], [-4.753, -2.439, -12.623], [-7.394, 2.915, -12.275], [-4.75, 2.724, -10.562], [-1.576, 2.744, -10.558], [-3.176, 5.438, -10.529], [-3.126, -0.009, -10.461], [-4.746, -2.706, -10.491], [-6.297, 0.017, -10.394], [-7.839, 2.737, -10.423], [-3.163, 1.838, -9.948], [-1.598, 4.551, -9.878], [-4.758, 4.527, -9.87], [-1.561, -0.93, -9.859], [-4.718, -0.912, -9.823], [-6.311, -3.588, -9.834], [-6.256, 1.82, -9.793], [-3.15, 1.825, -7.926], [-1.586, 4.54, -7.89], [-1.566, -0.912, -7.886], [-4.73, 4.538, -7.887], [-6.302, -3.621, -7.872], [-4.715, -0.909, -7.857], [-6.286, 1.824, -7.84], [-3.141, 0.011, -7.337], [-3.153, 5.446, -7.325], [-1.59, 2.73, -7.326], [-6.298, -0.004, -7.32], [-0.003, 0.005, -7.314], [-4.721, -2.723, -7.308], [-4.709, 2.726, -7.314], [-4.72, -2.725, -5.411], [-6.296, -0.002, -5.416], [-3.144, 0.006, -5.428], [-4.714, 2.725, -5.414], [-0.003, 0.004, -5.414], [-1.578, 2.725, -5.422], [-3.15, 5.45, -5.421], [-6.296, -3.629, -4.764], [-1.577, 4.541, -4.766], [-4.718, -0.904, -4.77], [-6.292, 1.817, -4.769], [-1.576, -0.906, -4.768], [-3.145, 1.816, -4.763], [-4.719, 4.54, -4.762], [-6.291, -3.632, -2.798], [-1.573, 4.54, -2.798], [-4.718, -0.908, -2.798], [-6.291, 1.816, -2.798], [-1.573, -0.908, -2.798], [-3.145, 1.816, -2.798], [-4.718, 4.54, -2.798], [-4.718, -2.724, -2.226], [-6.291, 0.0, -2.226], [-3.145, 0.0, -2.226], [-4.718, 2.724, -2.226], [0.0, 0.0, -2.226], [-1.573, 2.724, -2.226], [-3.145, 5.448, -2.226], [-4.718, -2.724, -0.334], [-6.291, 0.0, -0.334], [-3.145, 0.0, -0.334], [-4.718, 2.724, -0.334], [0.0, 0.0, -0.334], [-1.573, 2.724, -0.334], [-3.145, 5.448, -0.334], [-6.291, -3.632, 0.334], [-1.573, 4.54, 0.334], [-4.718, -0.908, 0.334], [-6.291, 1.816, 0.334], [-1.573, -0.908, 0.334], [-3.145, 1.816, 0.334], [-4.718, 4.54, 0.334], [-6.291, -3.632, 2.3], [-1.573, 4.54, 2.3], [-4.718, -0.908, 2.3], [-6.291, 1.816, 2.3], [-1.573, -0.908, 2.3], [-3.145, 1.816, 2.3], [-4.718, 4.54, 2.3], [-4.718, -2.724, 2.872], [-6.291, 0.0, 2.872], [-3.145, 0.0, 2.872], [-4.718, 2.724, 2.872], [0.0, 0.0, 2.872], [-1.573, 2.724, 2.872], [-3.145, 5.448, 2.872], [-4.724, -2.718, 4.763], [-6.295, -0.006, 4.763], [-3.151, -0.003, 4.773], [-4.72, 2.725, 4.78], [-0.003, 0.006, 4.773], [-1.567, 2.725, 4.763], [-3.142, 5.447, 4.773], [-6.289, -3.623, 5.437], [-1.568, 4.533, 5.437], [-4.73, -0.909, 5.437], [-6.301, 1.801, 5.419], [-1.575, -0.907, 5.425], [-3.13, 1.817, 5.418], [-4.729, 4.556, 5.419], [-4.738, -0.906, 7.401], [-6.286, -3.618, 7.401], [-1.568, 4.527, 7.4], [-6.306, 1.794, 7.384], [-3.122, 1.819, 7.382], [-4.737, 4.563, 7.383], [-1.577, -0.907, 7.4], [-4.722, 2.725, 7.848], [-3.135, 5.429, 7.936], [-3.173, -0.0, 7.936], [-6.286, -5.426, 7.938], [-6.303, -0.024, 8.03], [-4.74, -2.703, 8.029], [-1.55, 2.731, 8.028], [-4.723, 2.724, 9.698], [-6.294, -5.429, 9.84], [-3.171, -0.004, 9.837], [-3.134, 5.432, 9.837], [-6.308, -0.037, 9.946], [-1.536, 2.734, 9.942], [-4.751, -2.693, 9.943], [-1.581, -0.909, 10.27], [-4.72, 4.515, 10.412], [-3.172, 1.826, 10.417], [-6.279, 1.835, 10.416], [-1.628, 4.538, 10.793], [-4.696, -0.863, 10.796], [-6.269, -3.676, 10.795], [-4.729, 2.719, 12.258], [-3.665, -2.878, 12.957], [-6.652, 0.941, 12.962], [-2.223, 1.915, 12.959], [-5.986, -4.429, 13.331], [-4.173, -0.28, 13.344], [-2.409, 4.699, 13.34], [-6.292, -1.834, 14.375], [-1.576, -0.892, 14.39], [-4.732, 2.713, 14.803], [-2.059, 1.726, 15.559], [-3.609, -2.642, 15.567], [-6.964, 0.987, 15.567], [-4.248, -0.01, 16.234], [-5.782, -4.503, 16.3], [-2.601, 4.531, 16.199], [-1.609, -0.895, 17.2], [-4.766, 2.757, 17.393], [-6.288, -1.839, 17.142], [-6.839, 0.924, 18.172], [-2.14, 1.823, 18.172], [-3.691, -2.709, 18.192], [-4.223, 0.016, 18.951], [-5.809, -4.519, 19.054], [-2.613, 4.555, 18.89], [-1.606, -0.888, 19.888], [-4.786, 2.753, 20.099], [-6.316, -1.812, 19.861], [-6.81, 0.962, 20.81], [-2.162, 1.772, 20.81], [-3.742, -2.746, 20.843], [-4.222, 0.074, 21.656], [-5.853, -4.651, 21.877], [-2.71, 4.586, 21.506]]}}, {"contact_face": "(111)", "contact_strains_percent": [6.0, 6.0], "area_angstrom2": 60.0, "formula": "Al28Ga35In22N63Rh20", "electron_barrier_eV": 1.56, "hole_barrier_eV": 2.63, "interface_energy_J_per_m2": 1.89, "rough_electron_barrier_at_the_opposite_face_eV": 2.85, "k_mesh": [4, 4, 1], "largest_force_eV_per_angstrom": 0.116, "relaxation_settled": true, "thickest_mixed_layer_angstrom": 0.0, "contact_atoms": 42, "contact_atoms_over_3.6_angstrom_from_the_semiconductors": 28, "structure_from_the_learned_potential": {"lattice_angstrom": [[-1.573, 8.172, 0.0], [-6.291, -5.448, 0.0], [-3.474, 1.376, 36.411]], "species": ["Rh", "Rh", "In", "Rh", "In", "In", "Rh", "Rh", "In", "In", "In", "Rh", "In", "N", "N", "N", "N", "N", "N", "N", "Ga", "Ga", "Ga", "Ga", "Ga", "Ga", "Ga", "N", "N", "N", "N", "N", "N", "N", "Al", "Al", "Al", "Al", "Al", "Al", "Al", "N", "N", "N", "N", "N", "N", "N", "Ga", "Ga", "Ga", "Ga", "Ga", "Ga", "Ga", "N", "N", "N", "N", "N", "N", "N", "Al", "Al", "Al", "Al", "Al", "Al", "Al", "N", "N", "N", "N", "N", "N", "N", "Ga", "Ga", "Ga", "Ga", "Ga", "Ga", "Ga", "N", "N", "N", "N", "N", "N", "N", "Al", "Al", "Al", "Al", "Al", "Al", "Al", "N", "N", "N", "N", "N", "N", "N", "Ga", "Ga", "Ga", "Ga", "Ga", "Ga", "Ga", "N", "N", "N", "N", "N", "N", "N", "Al", "Al", "Al", "Al", "Al", "Al", "Al", "N", "N", "N", "N", "N", "N", "N", "Ga", "Ga", "Ga", "Ga", "Ga", "Ga", "Ga", "Rh", "Rh", "In", "In", "In", "Rh", "Rh", "Rh", "In", "In", "In", "Rh", "Rh", "Rh", "In", "In", "In", "Rh", "Rh", "Rh", "In", "In", "In", "Rh", "Rh", "Rh", "In", "In", "In"], "cartesian_positions_angstrom": [[-0.901, 0.273, -15.27], [-3.807, 3.84, -15.164], [-1.754, 5.654, -14.801], [-5.211, -0.989, -14.7], [-3.448, 1.079, -14.369], [-5.1, -3.597, -14.234], [-6.201, 1.907, -13.832], [-1.603, 2.678, -13.026], [-0.683, -0.02, -12.58], [-4.322, 3.146, -12.497], [-3.635, -1.515, -12.324], [-2.973, 5.345, -12.543], [-6.5, -0.441, -12.447], [-1.573, 2.712, -10.716], [-0.04, 0.017, -10.507], [-4.659, -2.644, -10.538], [-3.182, -0.083, -10.53], [-4.712, 2.74, -10.436], [-3.129, 5.46, -10.464], [-6.304, -0.028, -10.381], [-6.266, -3.572, -9.998], [-6.316, 1.83, -9.897], [-3.106, 1.76, -9.96], [-4.728, 4.574, -9.808], [-1.588, -0.906, -9.8], [-1.611, 4.471, -9.844], [-4.726, -0.896, -9.718], [-6.297, 1.82, -7.914], [-6.284, -3.616, -7.96], [-3.128, 1.8, -7.946], [-4.72, 4.546, -7.864], [-1.571, -0.911, -7.858], [-1.585, 4.52, -7.882], [-4.721, -0.901, -7.806], [-4.707, 2.71, -7.353], [-6.283, -5.428, -7.345], [-1.567, 2.705, -7.338], [-6.312, 0.01, -7.313], [-4.73, -2.732, -7.304], [-3.145, 5.442, -7.298], [-3.136, 0.01, -7.296], [-4.725, -2.73, -5.414], [-6.3, 0.005, -5.419], [-3.142, 0.006, -5.409], [-4.714, 2.718, -5.445], [0.003, 0.009, -5.44], [-1.573, 2.718, -5.437], [-3.146, 5.447, -5.41], [-6.296, -3.633, -4.757], [-1.573, 4.534, -4.76], [-4.722, -0.906, -4.764], [-6.29, 1.822, -4.767], [-1.566, -0.904, -4.761], [-3.146, 1.821, -4.759], [-4.721, 4.533, -4.764], [-6.291, -3.632, -2.798], [-1.573, 4.54, -2.798], [-4.718, -0.908, -2.798], [-6.291, 1.816, -2.798], [-1.573, -0.908, -2.798], [-3.145, 1.816, -2.798], [-4.718, 4.54, -2.798], [-4.718, -2.724, -2.226], [-6.291, 0.0, -2.226], [-3.145, 0.0, -2.226], [-4.718, 2.724, -2.226], [0.0, 0.0, -2.226], [-1.573, 2.724, -2.226], [-3.145, 5.448, -2.226], [-4.718, -2.724, -0.334], [-6.291, 0.0, -0.334], [-3.145, 0.0, -0.334], [-4.718, 2.724, -0.334], [0.0, 0.0, -0.334], [-1.573, 2.724, -0.334], [-3.145, 5.448, -0.334], [-6.291, -3.632, 0.334], [-1.573, 4.54, 0.334], [-4.718, -0.908, 0.334], [-6.291, 1.816, 0.334], [-1.573, -0.908, 0.334], [-3.145, 1.816, 0.334], [-4.718, 4.54, 0.334], [-6.291, -3.632, 2.3], [-1.573, 4.54, 2.3], [-4.718, -0.908, 2.3], [-6.291, 1.816, 2.3], [-1.573, -0.908, 2.3], [-3.145, 1.816, 2.3], [-4.718, 4.54, 2.3], [-4.718, -2.724, 2.872], [-6.291, 0.0, 2.872], [-3.145, 0.0, 2.872], [-4.718, 2.724, 2.872], [0.0, 0.0, 2.872], [-1.573, 2.724, 2.872], [-3.145, 5.448, 2.872], [-4.713, -2.729, 4.778], [-6.292, 0.001, 4.767], [-3.149, 0.001, 4.772], [-4.717, 2.733, 4.778], [0.0, -0.001, 4.772], [-1.573, 2.727, 4.772], [-3.155, 5.446, 4.778], [-6.291, -3.631, 5.419], [-1.575, 4.546, 5.417], [-4.723, -0.911, 5.416], [-6.286, 1.816, 5.416], [-1.574, -0.907, 5.418], [-3.146, 1.818, 5.418], [-4.719, 4.541, 5.445], [-1.569, -0.906, 7.392], [-6.294, -3.629, 7.393], [-3.145, 1.813, 7.393], [-6.276, 1.811, 7.387], [-1.575, 4.556, 7.388], [-4.729, -0.918, 7.385], [-4.718, 4.54, 7.479], [-3.157, -0.011, 7.928], [-7.848, 2.72, 7.929], [-1.577, 2.741, 7.929], [-4.712, 2.692, 7.967], [-3.121, 5.47, 7.967], [-4.749, -2.711, 7.968], [-6.289, 0.0, 7.951], [-3.194, -0.031, 9.808], [-1.577, 2.783, 9.811], [-7.816, 2.698, 9.811], [-6.288, -0.001, 9.844], [-3.136, 5.488, 9.929], [-4.691, 2.695, 9.928], [-4.76, -2.732, 9.928], [-4.721, 4.541, 10.259], [-3.057, 1.773, 10.528], [-6.374, -3.688, 10.531], [-1.585, -0.811, 10.534], [-6.299, 1.804, 10.602], [-4.722, -0.896, 10.616], [-1.559, 4.545, 10.599], [-6.302, 0.006, 12.416], [-1.575, 0.901, 12.447], [-5.881, -2.673, 13.117], [-2.53, 6.415, 13.14], [-4.194, 1.702, 13.11], [-2.161, 3.667, 13.958], [-3.665, -1.003, 13.819], [-6.758, 2.771, 13.913], [-4.723, 4.542, 14.726], [-6.324, 0.008, 14.99], [-1.574, 0.945, 14.98], [-5.717, -2.752, 15.814], [-4.205, 1.927, 15.781], [-2.693, 6.334, 15.84], [-3.689, -0.907, 16.48], [-2.117, 3.654, 16.685], [-6.828, 2.728, 16.623], [-1.556, 0.898, 17.543], [-6.41, 0.028, 17.613], [-4.713, 4.576, 17.62], [-5.727, -2.747, 18.513], [-4.251, 1.866, 18.448], [-2.718, 6.323, 18.635], [-3.795, -0.745, 19.08], [-2.124, 3.66, 19.434], [-6.871, 2.626, 19.326], [-1.577, 0.943, 20.101], [-6.34, -0.183, 20.37], [-4.75, 4.306, 20.418]]}, "structure_relaxed_in_r2scan": {"lattice_angstrom": [[-1.573, 8.172, 0.0], [-6.291, -5.448, 0.0], [-3.651, 1.365, 36.386]], "species": ["Rh", "Rh", "In", "Rh", "In", "In", "Rh", "Rh", "In", "In", "In", "Rh", "In", "N", "N", "N", "N", "N", "N", "N", "Ga", "Ga", "Ga", "Ga", "Ga", "Ga", "Ga", "N", "N", "N", "N", "N", "N", "N", "Al", "Al", "Al", "Al", "Al", "Al", "Al", "N", "N", "N", "N", "N", "N", "N", "Ga", "Ga", "Ga", "Ga", "Ga", "Ga", "Ga", "N", "N", "N", "N", "N", "N", "N", "Al", "Al", "Al", "Al", "Al", "Al", "Al", "N", "N", "N", "N", "N", "N", "N", "Ga", "Ga", "Ga", "Ga", "Ga", "Ga", "Ga", "N", "N", "N", "N", "N", "N", "N", "Al", "Al", "Al", "Al", "Al", "Al", "Al", "N", "N", "N", "N", "N", "N", "N", "Ga", "Ga", "Ga", "Ga", "Ga", "Ga", "Ga", "N", "N", "N", "N", "N", "N", "N", "Al", "Al", "Al", "Al", "Al", "Al", "Al", "N", "N", "N", "N", "N", "N", "N", "Ga", "Ga", "Ga", "Ga", "Ga", "Ga", "Ga", "Rh", "Rh", "In", "In", "In", "Rh", "Rh", "Rh", "In", "In", "In", "Rh", "Rh", "Rh", "In", "In", "In", "Rh", "Rh", "Rh", "In", "In", "In", "Rh", "Rh", "Rh", "In", "In", "In"], "cartesian_positions_angstrom": [[-0.884, 0.139, -15.245], [-3.843, 3.77, -15.146], [-1.623, 5.522, -14.88], [-5.181, -1.086, -14.628], [-3.453, 1.005, -14.395], [-4.997, -3.692, -14.215], [-6.138, 1.823, -13.77], [-1.545, 2.624, -13.235], [-0.644, 0.003, -12.569], [-4.17, 3.144, -12.486], [-3.678, -1.487, -12.269], [-3.006, 5.469, -12.698], [-6.587, -0.531, -12.417], [-1.582, 2.723, -10.642], [-0.046, 0.029, -10.49], [-4.673, -2.634, -10.51], [-3.192, -0.073, -10.502], [-4.703, 2.745, -10.452], [-3.146, 5.468, -10.504], [-6.321, -0.027, -10.378], [-6.28, -3.563, -9.977], [-6.316, 1.837, -9.924], [-3.107, 1.764, -9.936], [-4.729, 4.58, -9.828], [-1.595, -0.915, -9.809], [-1.645, 4.49, -9.838], [-4.746, -0.882, -9.701], [-6.298, 1.826, -7.918], [-6.289, -3.611, -7.934], [-3.136, 1.806, -7.92], [-4.723, 4.551, -7.864], [-1.578, -0.908, -7.853], [-1.596, 4.532, -7.869], [-4.73, -0.895, -7.786], [-4.715, 2.717, -7.353], [-6.286, -5.426, -7.349], [-1.572, 2.714, -7.334], [-6.32, 0.019, -7.312], [-4.732, -2.729, -7.303], [-3.154, 5.449, -7.296], [-3.141, 0.014, -7.294], [-4.724, -2.727, -5.406], [-6.304, 0.009, -5.412], [-3.144, 0.006, -5.401], [-4.717, 2.722, -5.437], [0.001, 0.008, -5.434], [-1.574, 2.722, -5.426], [-3.15, 5.45, -5.403], [-6.297, -3.632, -4.763], [-1.577, 4.537, -4.764], [-4.725, -0.904, -4.769], [-6.293, 1.825, -4.77], [-1.568, -0.902, -4.765], [-3.148, 1.822, -4.764], [-4.723, 4.535, -4.766], [-6.291, -3.632, -2.798], [-1.573, 4.54, -2.798], [-4.718, -0.908, -2.798], [-6.291, 1.816, -2.798], [-1.573, -0.908, -2.798], [-3.145, 1.816, -2.798], [-4.718, 4.54, -2.798], [-4.718, -2.724, -2.226], [-6.291, 0.0, -2.226], [-3.145, 0.0, -2.226], [-4.718, 2.724, -2.226], [0.0, 0.0, -2.226], [-1.573, 2.724, -2.226], [-3.145, 5.448, -2.226], [-4.718, -2.724, -0.334], [-6.291, 0.0, -0.334], [-3.145, 0.0, -0.334], [-4.718, 2.724, -0.334], [0.0, 0.0, -0.334], [-1.573, 2.724, -0.334], [-3.145, 5.448, -0.334], [-6.291, -3.632, 0.334], [-1.573, 4.54, 0.334], [-4.718, -0.908, 0.334], [-6.291, 1.816, 0.334], [-1.573, -0.908, 0.334], [-3.145, 1.816, 0.334], [-4.718, 4.54, 0.334], [-6.291, -3.632, 2.3], [-1.573, 4.54, 2.3], [-4.718, -0.908, 2.3], [-6.291, 1.816, 2.3], [-1.573, -0.908, 2.3], [-3.145, 1.816, 2.3], [-4.718, 4.54, 2.3], [-4.718, -2.724, 2.872], [-6.291, 0.0, 2.872], [-3.145, 0.0, 2.872], [-4.718, 2.724, 2.872], [0.0, 0.0, 2.872], [-1.573, 2.724, 2.872], [-3.145, 5.448, 2.872], [-4.71, -2.732, 4.773], [-6.289, 0.001, 4.763], [-3.144, 0.001, 4.768], [-4.712, 2.734, 4.773], [0.002, 0.001, 4.769], [-1.57, 2.725, 4.769], [-3.153, 5.448, 4.773], [-6.288, -3.631, 5.426], [-1.575, 4.546, 5.416], [-4.717, -0.913, 5.415], [-6.283, 1.819, 5.416], [-1.57, -0.907, 5.426], [-3.144, 1.817, 5.426], [-4.716, 4.541, 5.455], [-1.564, -0.903, 7.39], [-6.29, -3.628, 7.39], [-3.142, 1.814, 7.389], [-6.273, 1.818, 7.372], [-1.574, 4.555, 7.372], [-4.72, -0.918, 7.369], [-4.713, 4.543, 7.465], [-3.154, -0.009, 7.95], [-7.843, 2.721, 7.951], [-1.572, 2.743, 7.949], [-4.71, 2.692, 7.983], [-3.112, 5.472, 7.984], [-4.746, -2.706, 7.985], [-6.284, 0.002, 7.935], [-3.187, -0.022, 9.818], [-1.565, 2.785, 9.819], [-7.809, 2.696, 9.823], [-6.273, 0.0, 9.793], [-3.118, 5.487, 9.93], [-4.693, 2.695, 9.927], [-4.751, -2.72, 9.928], [-4.712, 4.545, 10.259], [-3.048, 1.786, 10.568], [-6.359, -3.689, 10.567], [-1.584, -0.806, 10.57], [-6.297, 1.774, 10.629], [-4.729, -0.874, 10.648], [-1.517, 4.555, 10.62], [-6.296, -0.0, 12.48], [-1.56, 0.914, 12.489], [-5.885, -2.66, 13.143], [-2.494, 6.431, 13.16], [-4.185, 1.674, 13.127], [-2.147, 3.644, 14.002], [-3.605, -1.028, 13.811], [-6.75, 2.8, 13.944], [-4.706, 4.539, 14.742], [-6.324, 0.029, 15.038], [-1.575, 0.933, 15.015], [-5.71, -2.747, 15.822], [-4.164, 1.927, 15.784], [-2.698, 6.342, 15.851], [-3.686, -0.917, 16.465], [-2.11, 3.665, 16.714], [-6.821, 2.738, 16.629], [-1.495, 0.965, 17.562], [-6.454, 0.056, 17.649], [-4.706, 4.589, 17.647], [-5.707, -2.742, 18.537], [-4.319, 1.894, 18.447], [-2.755, 6.303, 18.665], [-3.798, -0.65, 19.029], [-2.169, 3.615, 19.437], [-6.954, 2.641, 19.294], [-1.693, 0.886, 20.117], [-6.429, -0.289, 20.418], [-4.833, 4.183, 20.423]]}}], "notes_on_the_results": {"notes": ["the search could add or remove atoms at the chemical potentials given, as if from a reservoir, and the interface energy includes what that gained; had the two crystals been their only source, with pure elements left over or the alloy's proportions shifted, the same cells would give 2.10 J/m², or less if those elements reacted in turn"]}, "run_times": ["structure search with the learned potential PET-MAD, 2 runs (168 to 174 atoms): 775 to 905 s each on 16 vCPUs (AMD EPYC).", "r²SCAN relaxation in our DFT code, 2 runs (168 to 174 atoms): 197 to 202 s each on 16 vCPUs (AMD EPYC).", "r²SCAN single point in our DFT code (174 atoms): 1,462 s on 16 vCPUs (AMD EPYC).", "r²SCAN single point in our DFT code (168 atoms): 170 s on 16 vCPUs (AMD EPYC)."]}